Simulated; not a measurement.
{"formula": "Mg2MnO4", "space_group": "Cmmm", "property": "altermagnetism and spin splitting", "method": {"name": "r²SCAN+U (U = 1.7 eV on Mn)", "program": "dft", "known_error": "Its classing of a given order agreed with a second analysis for all 137 antiferromagnets in our tests, so it is as sure as the calculated order and structure."}, "notes": ["The remaining notes are on the crystal's structure and ground state.", "In our tests on oxides, the gap in r²SCAN with a U missed measured ones by 0.5 eV on average, and was about as often too wide as too narrow.", "r²SCAN+U can choose the wrong magnetic order, or give one to a crystal that really has none."], "values": {"is_altermagnet": false, "largest_spin_moment_within_a_sphere_μB": 2.66}, "structure": {"cell": {"a": 5.943, "b": 8.339, "c": 2.906}, "sites": [["Mg", "4e", 0.25, 0.25, 0], ["Mn", "2c", 0.5, 0, 0.5], ["O", "4g", 0.289, 0, 0], ["O", "4j", 0, 0.2723, 0.5]], "relaxed_in": "r²SCAN+U (U = 1.7 eV on Mn)", "starting_structure": "a calculated one from the Alexandria database"}, "ground_state": {"method": "r²SCAN+U", "program": "dft", "energy_above_hull_meV_per_atom": 9, "magnetic_order": "antiferromagnetic"}, "notes_on_the_results": {"notes": ["In the calculated order, spins are parallel out to 2.91 Å, and opposed in all of the Mn–Mn pairs at 5.12 Å and in none at 5.81 Å. The real crystal's pattern can be another.", "It isn't an altermagnet, since a translation takes one spin's atoms to the other's, which makes the two spins' bands the same at every k-point. None of the orders that were searched is one.", "The remaining notes are on the crystal's structure and ground state.", "The crystal lies 9 meV per atom above another structure of this formula, one built by analogy with a form of Mg₂TiO₄, in space group P4_122."]}}